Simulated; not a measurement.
{"formula": "Rb2Pt(CN)4", "space_group": "Imma", "property": "effective masses", "method": {"name": "r²SCAN without spin–orbit coupling or phonons, as the bare bands' conductivity masses, averaged over each edge's carriers at 300 K", "program": "The DFT code and BoltzTraP2 26.3.1", "known_error": "In our tests against HSE06 with spin–orbit coupling, r²SCAN's mean masses were 8% off for the electrons of 12 semiconductors and 13% off for the holes of nine, which were mostly too light."}, "notes": ["A carrier's mass is the harmonic mean over directions.", "The distance to the next band is the least at one k-point, among the states within 0.1 eV of the edge.", "Spin–orbit coupling on its heavy atoms can change the masses markedly.", "Values are capped at 50 mₑ. A heavier mass is only rough, and the interpolation's noise can make it far too light.", "Coordinates of k are in the reciprocal axes of the conventional cell.", "The remaining notes are on the crystal's structure and ground state.", "The gap in r²SCAN is typically 20 to 30% too narrow, by our tests.", "With spin–orbit coupling a gap in r²SCAN is usually too narrow, so it needn't be nearer the real one than the gap without."], "structure": {"cell": {"a": 7.435, "b": 11.167, "c": 11.184}, "sites": [["Rb", "4a", 0, 0, 0], ["Rb", "4e", 0, 0.25, 0.7221], ["Pt", "4c", 0.25, 0.25, 0.25], ["C", "8g", 0.25, 0.0727, 0.25], ["C", "8i", 0.2373, 0.25, 0.0733], ["N", "8g", 0.25, 0.5315, 0.25], ["N", "8i", 0.2206, 0.25, 0.9699]], "relaxed_in": "r²SCAN", "starting_structure": "a measured one from the Crystallography Open Database"}, "values": {"electron_mass_mₑ": 0.71, "electron_masses_by_direction_mₑ": {"along a": 0.33, "along b": 1.6, "along c": 1.8}, "electron_density_of_states_mass_mₑ": 0.9, "effective_density_of_conduction_states_at_300_K_per_cm3": 2.1e+19, "conduction_bottom_at": "zone-boundary point k = (0, 0, 1)", "distance_to_the_next_conduction_band_eV": 2.51, "hole_mass_mₑ": 1.2, "hole_masses_by_direction_mₑ": {"along a": 0.39, "along b": "over 50", "along c": "over 50"}, "hole_density_of_states_mass_mₑ": 6.0, "effective_density_of_valence_states_at_300_K_per_cm3": 3.7e+20, "valence_top_at": "Γ", "distance_to_the_next_valence_band_eV": 0.83}, "ground_state": {"method": "r²SCAN", "program": "dft", "energy_above_hull_meV_per_atom": 0, "magnetic_order": "none"}, "notes_on_the_results": {"notes": ["The valence band comes within 0.02 eV of its top at the zone-boundary point k = (0, 0, 1) too.", "Holes, whose edge lies at Γ: 0.39 mₑ along a, 1100 along b and 1200 along c, with a harmonic mean of 1.18. Their band comes within 0.02 eV of that edge at the zone-boundary point k = (0, 0, 1), where the gap counts as direct. Their density-of-states mass, with all bands and valleys, is 6.04 mₑ. At the edge's own wavevector, the next band lies 0.93 eV lower. Among the states within 0.1 eV of the edge, that vertical distance falls to about 0.83 eV."]}, "run_times": {"this_property": ["r²SCAN single point with band energies, 5 runs (22 atoms, 3×3×3 k-mesh): from 7 s (bands at 25 k-points) to 36 s (bands at 320 k-points) on 16 vCPUs, summing to 1.8 min.", "r²SCAN single point with band energies (22 atoms, 3×3×3 k-mesh, bands at 4 k-points): 12 s on 4 vCPUs (AMD EPYC).", "BoltzTraP2, band interpolation and Boltzmann transport (22 atoms, 2 bands, 352 irreducible k-points): 8 s on 4 vCPUs (AMD EPYC).", "Together these used 30 vCPU-minutes."]}}